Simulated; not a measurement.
{"formula": "K2CuIn3Se6", "space_group": "C2/c", "property": "the band gap in the modified Becke–Johnson potential, a semilocal stand-in for a hybrid", "method": {"name": "the mBJ potential, starting from the crystal as relaxed in r²SCAN+rVV10", "program": "VASP 6.6.1", "run_in": "mBJ", "in_general": "Tran and Blaha's potential (2009) is made for gaps. It is self-consistent on the ground state's structure and magnetic order, without spin–orbit coupling. In our tests against measured gaps, it erred by 0.2 eV without bias for 29 common s–p semiconductors, where r²SCAN was 0.55 too low. mBJ averaged 0.7 too low for wide-gap insulators, 0.4 for empty d shells and 1.3 for copper(I). Open d shells can be far off. VASP gives the potential and its levels, and our own scripts find the band edges.", "caveats": ["The authors of mBJ fitted its two parameters to the measured band gaps of 23 solids, and this crystal may have been among them."]}, "values": {"band_gap_in_mBJ_in_eV": 1.46, "excess_of_the_least_direct_gap_over_the_band_gap_in_mBJ_in_eV": 0}, "structure": {"cell": {"a": 11.464, "b": 11.473, "c": 21.231, "beta": 97.87}, "sites": [["K", "8f", 0.0696, 0.1747, 0.0838], ["K", "8f", 0.1538, 0.451, 0.4162], ["Cu", "8f", 0.25, 0.1869, 0.75], ["In", "4e", 0, 0.0613, 0.25], ["In", "4e", 0, 0.5647, 0.25], ["In", "8f", 0.0346, 0.1869, 0.8859], ["In", "8f", 0.2154, 0.437, 0.6138], ["Se", "8f", 0.061, 0.3217, 0.5381], ["Se", "8f", 0.1037, 0.4218, 0.1794], ["Se", "8f", 0.1247, 0.0595, 0.68], ["Se", "8f", 0.1395, 0.2042, 0.3206], ["Se", "8f", 0.1602, 0.3145, 0.82], ["Se", "8f", 0.1686, 0.0521, 0.962]], "relaxed_in": "r²SCAN+rVV10", "starting_structure": "a measured one from the Crystallography Open Database"}, "notes_on_the_results": {"notes": ["Band gap in mBJ, by VASP, on the structure that r²SCAN+rVV10 gave: 1.46 eV, direct, at Γ.", "The potential's strength c, which follows from the cell's mean of |∇ρ|/ρ, is 1.28. Becke and Johnson's own potential has c = 1.", "Band gap in r²SCAN+rVV10 itself, by our DFT code in the ground state: 1.11 eV, direct, at Γ."]}, "run_times": {"this_calculation": ["VASP, mBJ ground state and band-edge search (48 atoms, 9 k-points): 2.8 h on 16 vCPUs (AMD EPYC)."]}}